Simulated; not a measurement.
{"formula": "Ba4Si23", "space_group": "Pm-3n", "property": "optical response and colour of a metal", "method": {"name": "r²SCAN", "program": "dft", "known_error": "In our tests on 21 metals, its reflectance near 633 nm missed the measured one by 4 percentage points in the median, but by 19 to 28 in copper, TiN and AuAl₂, and in an earlier test by 38 in VN."}, "notes": ["The spectrum is that of independent particles, without local fields or spin–orbit coupling. The free electrons' damping isn't calculated, but taken as 0.1 eV. The transitions between bands are smeared by 0.1 eV, and their lifetimes, which would smooth peaks and dips, are left out.", "A reflectance is a flat surface's at normal incidence, and the colour is that of its mirror reflection in daylight. They and ε are means over polarisations. The film is free-standing and has that mean ε, and the sunlight is AM1.5G. The sphere is far smaller than the wavelength, and a value for a range is a mean over photon energy. The dip is the lowest clear local minimum from 390 to 750 nm, and its place is only rough.", "The lowest plasmon is taken as the first energy at which ε₁ rises through zero with an ε₂ under 2, or under 5 if that zero is sharp. The strongest peak of energy loss can lie far higher. Over 8 eV ε₁ often grazes zero, so the plasmon can be many eV wide, and another zero could have counted. Its energy hasn't been tested against measurement.", "The remaining notes are on the crystal's structure and ground state.", "The measured crystal that matches it was made under high pressure, and may be only metastable at normal pressure."], "values": {"unscreened_plasma_energy_of_free_electrons_eV": 1.75, "lowest_plasmon_eV": 14.0, "interband_onset_eV": null, "reflectance_percent": {"450 nm": 45, "550 nm": 32, "633 nm": 27, "650 nm": 28}, "permittivity_at_633_nm": {"ε1": 6.4, "ε2": 5.7}, "dip_in_reflectance": {"wavelength_nm": 630, "reflectance_percent": 27}, "interband_ε2": {"0.5 eV": 69, "0.75 eV": 30, "1 eV": 26, "1.25 eV": 14, "1.5 eV": 8.2, "2 eV": 5.4, "3 eV": 21, "5 eV": 12}, "colour_CIELAB": {"L*": 64, "a*": -1, "b*": -15, "C*": 15}, "sunlight_absorbed_by_an_opaque_piece_percent": 54, "daylight_through_a_10_nm_film_percent": 50, "absorption_of_a_small_sphere_in_water_um2_per_um3": {"400 to 700 nm": 6.7, "700 to 1350 nm": 11}, "mean_interband_ε2_from_800_to_2500_nm": 25}, "structure": {"cell": {"a": 10.354}, "sites": [["Ba", "2a", 0, 0, 0], ["Ba", "6c", 0.25, 0, 0.5], ["Si", "6d", 0.25, 0.5, 0], ["Si", "16i", 0.1854, 0.1854, 0.1854], ["Si", "24k", 0, 0.1211, 0.3065]], "relaxed_in": "r²SCAN", "starting_structure": "a measured one from the Crystallography Open Database"}, "ground_state": {"method": "r²SCAN", "program": "dft", "energy_above_hull_meV_per_atom": 71, "magnetic_order": "none"}, "notes_on_the_results": {"notes": ["The mean ε₁ first rises through zero at 1.52 eV, but with an ε₂ of 8.1 that is too damped to count as a plasmon. The lowest zero that is sharp, or has little loss, is the plasmon at 14.00 eV.", "Up to 8 eV, the mean ε₂ of the transitions between bands has a local peak of 27 at 3.5 eV. It is already over 1 at 0.3 eV, the lowest energy that is looked at, so no onset is given. A clear window, in which it stays under 1 just above the plasmon, is looked for only where the plasmon lies under 5 eV.", "Between 0.5 and 5 eV, a small sphere of it in water absorbs with its most prominent peak at 1.48 eV, where its cross-section for each volume is 17 μm² per μm³ and ε is −0.90 + 8.4i. By 5 eV that cross-section has risen further, to 39. The sphere's plasmon needs ε₁ near −3.5 and a small ε₂."]}, "run_times": {"this_property": ["r²SCAN single point with independent-particle optics (54 atoms, 54 k-points, 354 empty bands): 39 min on 16 vCPUs (AMD EPYC)."]}}